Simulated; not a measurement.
{"formula": "Y8BiSb3Te4", "space_group": "R-3m", "property": "Bader charges", "method": {"name": "r²SCAN+rVV10, with Bader's analysis of the density", "program": "our DFT code", "known_error": "In our tests on over 100 crystals, our DFT code's and VASP's mean charges of an element differed by 0.01 e in the median, and by about 0.3 e at most, in perchlorates, where our DFT code's match a calculation with all the electrons."}, "notes": ["A Bader charge is not an oxidation state: in a salt it's usually smaller, and in an alloy it also counts how the atoms share the space.", "Our own script averages the atoms' charges, and gives any maximum of the density on a bond between two like atoms of a non-metal or metalloid to those atoms.", "Electrons between the atoms, as in an electride, count as an atom's unless the density has a maximum there.", "The values leave out spin–orbit coupling."], "structure": {"cell": {"a": 8.742, "c": 21.37}, "sites": [["Y", "6c", 0, 0, 0.2537], ["Y", "18h", 0.1647, 0.8353, 0.5862], ["Bi", "3a", 0, 0, 0], ["Sb", "9e", 0.5, 0, 0], ["Te", "3b", 0, 0, 0.5], ["Te", "9d", 0.5, 0, 0.5]], "relaxed_in": "r²SCAN+rVV10", "starting_structure": "a calculated one from the Alexandria database"}, "values": {"mean_charges_e": {"Y": 1.69, "Bi": -1.77, "Sb": -1.89, "Te": -1.52}, "mean_basin_volumes_Å3": {"Y": 17.1, "Bi": 42.8, "Sb": 41.8, "Te": 41.6}}, "ground_state": {"method": "r²SCAN+rVV10", "program": "our DFT code", "energy_above_hull_meV_per_atom": 3, "magnetic_order": "none"}, "run_times": {"this_property": ["Our DFT code, r²SCAN+rVV10 single point with Bader charges (16 atoms, 8×8×8 k-mesh): 29 s on 16 vCPUs (AMD EPYC)."]}}